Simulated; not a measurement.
{"formula": "Ru7B3", "space_group": "P6_3mc", "property": "surface energy and work function", "of": {"face": "(1 0 -1 1)", "terminations": ["3 Ru, with Ru2B2 at 0.13 Å beneath it as cut", "B, with Ru at 0.21 Å and 4 Ru at 0.36 Å beneath it as cut"]}, "method": {"name": "r²SCAN on a slab", "program": "dft", "known_error": "In our r²SCAN tests, work functions were 0.2 eV too low on average and up to 0.7 (37 faces of 16 crystals), and five elements' mean surface energies within 21% of measurement; compounds' are untested."}, "notes": ["The surface stress is rough: in our test on one face of a metal, it went from 0.8 to 1.9 N/m with the mesh and the thickness.", "The cut breaks 47.0 Ru–Ru (2.60 to 2.85 Å) and 18.5 Ru–B (2.12 to 2.65 Å) bonds per nm², for the two new faces together.", "The slab's two sides differ, so its energy and stress are their means, and any pair of numbers is in the order of the terminations.", "The slab is bare and stoichiometric. A learned potential (PET-OMat) chose its cut and starting positions, from which r²SCAN relaxed it, with its middle held. A reconstruction may have been missed, and no other thickness was tried."], "structure": {"cell": {"a": 7.46, "c": 4.703}, "sites": [["Ru", "2b", "1/3", "2/3", 0], ["Ru", "6c", 0.1214, 0.8786, 0.1712], ["Ru", "6c", 0.457, 0.543, 0.4977], ["B", "6c", 0.1897, 0.8103, 0.7607]], "relaxed_in": "r²SCAN", "starting_structure": "a measured one from the Crystallography Open Database", "slab": {"atoms": 60, "thickness_A": 11.4, "surface_cell": {"a": 7.46, "b": 8.82, "gamma": 65.0}}}, "values": {"mean_surface_energy_J_per_m2": 2.88, "work_function_eV": [4.67, 4.83], "mean_tensile_surface_stress_averaged_over_directions_N_per_m": 2.9, "outer_atoms_move_out_from_slab_middle_A": [{"Ru": {"least": -0.3, "greatest": -0.03}}, {"B": -0.34}]}, "ground_state": {"method": "r²SCAN", "program": "dft", "energy_above_hull_meV_per_atom": 72, "magnetic_order": "none"}, "notes_on_the_results": {"notes": ["Another cut of this face gives 2.93 J/m², as the mean of its two sides."]}, "run_times": {"this_property": ["The learned potential PET-OMat, first guess at the structure, which DFT may not use (20 atoms): 16 s on 4 vCPUs (AMD EPYC).", "The learned potential PET-OMat, screening and relaxations of candidate slabs, 4 runs: from 44 s (at most 112 atoms, 1 face) to 2.0 min (at most 112 atoms, 9 faces) on 16 vCPUs (AMD EPYC), summing to 4.6 min.", "r²SCAN relaxation in a fixed cell, 4 runs (cell with vacuum): from 64 s (60 atoms, 25 k-points, 8 steps) to 2.0 min (60 atoms, 25 k-points, 7 steps) on 16 vCPUs (AMD EPYC), summing to 5.9 min.", "r²SCAN single point, 7 runs: from 22 s (20 atoms, 896 k-points) to 2.0 min (60 atoms, 64 k-points, cell with vacuum) on 16 vCPUs (AMD EPYC), summing to 8.9 min.", "Together these used 5.2 vCPU-hours.", "These runs were for 4 cuts of its faces together."]}}